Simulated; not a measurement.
{"formula": "La2Ni3PdSn4", "space_group": "P-4m2", "property": "electric field gradients and quadrupole couplings", "method": {"name": "r²SCAN", "program": "our DFT code", "known_error": "In our tests on 74 crystals, 83 quadrupole couplings of various elements lay typically 10% from the measured ones, and within 25% four times in five, though small ones can be far off."}, "notes": ["The gradients are for atoms at rest. Vzz is the tensor's principal value of largest size. A coupling is the size of eQVzz/h, for the isotope's tabulated quadrupole moment Q (Stone, IAEA, INDC(NDS)-0833, 2021). A site's number counts its element's sites in the structure's order.", "Spin–orbit coupling is left out, which can move the gradients at and beside Sn. In our tests it moved some heavy elements' by next to nothing, and Bi's in Bi₂Se₃ by over half.", "The gradient at Pd is what is left of large parts that cancel. In our repeats of gradients over 0.3 × 10²¹ V/m² that passed our other checks, our DFT code's and VASP's sizes differed by over a quarter at 3 of 36 sites of Pd and 12 of 55 of Pt."], "caution": "Some of these results are doubtful; see the notes after them.", "structure": {"cell": {"a": 4.511, "c": 10.261}, "sites": [["La", "2g", 0, 0.5, 0.2451], ["Ni", "1a", 0, 0, 0], ["Ni", "2g", 0, 0.5, 0.6224], ["Pd", "1b", 0.5, 0.5, 0], ["Sn", "1c", 0.5, 0.5, 0.5], ["Sn", "1d", 0, 0, 0.5], ["Sn", "2g", 0, 0.5, 0.8681]], "relaxed_in": "r²SCAN", "starting_structure": "a calculated one from the Alexandria database"}, "values": {"sites": {"La": {"Vzz_1e21_V_per_m2": 2.99, "asymmetry": 0.08, "Vzz_axis": "along c", "isotope": "139La", "quadrupole_coupling_size_MHz": 14.9, "highest_NQR_line_MHz": 3.19}, "Ni1": {"Vzz_1e21_V_per_m2": -0.17, "asymmetry": 0.0, "isotope": "61Ni", "quadrupole_coupling_size_MHz": 0.655, "highest_NQR_line_MHz": 0.328}, "Ni2": {"Vzz_1e21_V_per_m2": -1.4, "asymmetry": 0.06, "isotope": "61Ni", "quadrupole_coupling_size_MHz": 5.48, "highest_NQR_line_MHz": 2.74}, "Pd": {"Vzz_1e21_V_per_m2": 1.7, "asymmetry": 0.0, "isotope": "105Pd", "quadrupole_coupling_size_MHz": 27.2, "highest_NQR_line_MHz": 8.15}, "Sn1": {"Vzz_1e21_V_per_m2": -12.5, "asymmetry": 0.0}, "Sn2": {"Vzz_1e21_V_per_m2": -13.0, "asymmetry": 0.0}, "Sn3": {"Vzz_1e21_V_per_m2": -0.88, "asymmetry": 0.25}}}, "ground_state": {"method": "r²SCAN", "program": "our DFT code", "energy_above_hull_meV_per_atom": 12, "magnetic_order": "none"}, "notes_on_the_results": {"notes": ["The gradient at Ni1 and Ni2 is less sure than the known error says. In our repeats of gradients over 0.3 × 10²¹ V/m² that passed our other checks, our DFT code's and VASP's sizes differed by over a quarter at 17 of 48 sites of Ni and 12 of 44 of Ir, against 4% of all others.", "At Ni1, Ni2, Pd, Sn1, Sn2 and Sn3, a coarser mesh of k-points may change the gradient by up to a quarter, or by 0.04 × 10²¹ V/m² where it is small."]}, "run_times": {"this_property": ["Our DFT code, r²SCAN single point with electric field gradients, 2 runs (10 atoms): 25 s (968 k-points) and 47 s (1,960 k-points) on 16 vCPUs (AMD EPYC)."]}}